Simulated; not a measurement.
{"formula": "BaCa3Ge2", "space_group": "Pmc2_1", "property": "refractive index and optical absorption", "method": {"name": "r²SCAN by independent particles, moved to HSE06's gap, without excitons, local fields, phonons or spin–orbit coupling", "program": "dft", "known_error": "In our tests on 54 crystals with direct gaps over 1.2 eV, it missed the refractive index measured below the gap by 3% on average, while Abbe numbers were about a quarter too high, and absorption near the edge was often only half the measured."}, "structure": {"cell": {"a": 4.972, "b": 9.083, "c": 8.188}, "sites": [["Ba", "2a", 0, 0.075, 0], ["Ca", "2a", 0, 0.3339, 0.3731], ["Ca", "2b", 0.5, 0.1827, 0.6647], ["Ca", "2b", 0.5, 0.4306, 0.0539], ["Ge", "2a", 0, 0.3604, 0.7438], ["Ge", "2b", 0.5, 0.1547, 0.2852]], "relaxed_in": "r²SCAN", "starting_structure": "a calculated one from the Alexandria database"}, "values": {"refractive_index_at_long_wavelengths": 3.64, "electronic_permittivity": 13.2, "refractive_index_at_589_nm": 4.34, "refractive_index_at_589_nm_by_polarisation": {"along a": 3.94, "along b": 4.27, "along c": 4.79}, "birefringence_at_long_wavelengths": 0.045, "birefringence_at_589_nm": 0.855, "abbe_number": null, "onset_of_direct_absorption_at_1_per_μm_eV": 0.77, "onset_above_band_gap_eV": 0.06, "onset_of_direct_absorption_at_10_per_μm_eV": 1.6, "direct_absorption_at_589_nm_per_μm": 45, "efficiency_of_an_ideal_solar_cell_0.5_μm_thick_by_direct_absorption_percent": 22.1}, "ground_state": {"method": "r²SCAN", "program": "dft", "energy_above_hull_meV_per_atom": 22, "magnetic_order": "none"}, "notes_on_the_results": {"notes": ["Every transition is moved up by 0.19 eV, which makes the least direct gap 0.71 eV, as in HSE06. That is also its band gap.", "The transition across r²SCAN's least direct gap, at Γ, is weak: its Kane energy 2|p|²/m is 0.89 eV, as a mean over polarisations (2.7 along a, 0.00 along b and 0.00 along c). The first transition at that point whose mean Kane energy is 1 eV or more lies 0.50 eV higher.", "Some polarisation reaches 1 per μm at 0.72 eV, and at 1.37 eV all of them do, a spread of 0.65 eV. By axis, it is first reached at 0.72 eV along a, 1.37 eV along b and 0.96 eV along c.", "Up to 8 eV, the mean ε₂, smoothed, has a peak of 19 at 2.3 eV.", "Light of 589 nm lies above the direct gap, so the index there is the real part of a complex one, which we haven't tested and which can change fast with the wavelength. The mean index doesn't rise from 656 nm to 486, where it is 4.72 and 3.25, so it has no Abbe number.", "Sunlight (AM1.5G) offers 60.2 mA/cm² above the band gap of 0.71 eV, of which a film 500 nm thick on a mirror, with no reflection at its front, absorbs 55.8. With only the radiative loss of a perfect absorber with that gap, a film's efficiency would be 22.1%.", "The onsets share the error of HSE06's gap. In our tests on 27 semiconductors to which it gave under 1 eV, HSE06 missed the measured gap by 0.2 eV on average.", "The remaining notes are on the crystal's structure and ground state.", "At its size, the gap in r²SCAN is typically 20 to 40% too narrow, by our tests, and can be under half the real one."]}, "run_times": {"this_property": ["HSE06 single point with band energies (12 atoms, 54 k-points, bands at 7 k-points): 78 s on 16 vCPUs (AMD EPYC).", "r²SCAN single point with independent-particle optics, 2 runs (12 atoms, 90 k-points): 70 s (1 k-point for the optics, 60 empty bands) and 27 min (105 empty bands) on 4 vCPUs (AMD EPYC).", "Together these used 2.2 vCPU-hours."]}}